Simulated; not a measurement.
{"formula": "BaGeN", "space_group": "C2/m", "property": "band gap", "method": {"name": "HSE06, without phonons or spin–orbit coupling", "program": "dft", "known_error": "In our tests HSE06 left no gap in two magnets that are measured to have one of about 1 eV or more."}, "notes": ["The calculation keeps the crystal's symmetry, so it could miss a gap that needs orbitals or charges to order, or atoms to pair."], "caution": "The crystal's structure or ground state is in some doubt; see the notes after the results.", "values": {"band_gap_eV": 0.0, "sizes_of_the_largest_moments_within_atomic_spheres_μB": {"N": 0.24}}, "structure": {"cell": {"a": 7.392, "b": 4.207, "c": 9.162, "beta": 101.19}, "sites": [["Ba", "4i", 0.0781, 0, 0.3016], ["Ge", "4i", 0.32, 0, 0.9478], ["N", "4i", 0.4205, 0, 0.4632]], "relaxed_in": "r²SCAN", "starting_structure": "a calculated one from the Alexandria database"}, "ground_state": {"method": "r²SCAN", "program": "dft", "energy_above_hull_meV_per_atom": 77, "band_gap_eV": 0.0, "magnetic_order": "antiferromagnetic"}, "notes_on_the_results": {"notes": ["The bands touch, cross or nearly do, so any gap is under 0.05 eV.", "The band edges aren't followed once the gap has closed, so how far the bands overlap or have crossed is unknown.", "The remaining notes are on the crystal's structure and ground state.", "Only some starts reach its moments, and DFT often gives such a metal moments that the real one lacks, so this one's may not be real.", "The ground state's bands, in r²SCAN, touch or overlap only slightly, and that functional can close a real gap."]}, "run_times": {"this_property": ["HSE06 single point with band energies (12 atoms, 72 k-points, bands at 3 k-points, spin-polarised): 42 s on 16 vCPUs (AMD EPYC)."]}}